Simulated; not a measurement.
{"formula": "CsRbGa2Cl8", "space_group": "R-3", "property": "electric field gradients and quadrupole couplings", "method": {"name": "r²SCAN+rVV10", "program": "dft", "known_error": "In our tests on 74 crystals, 83 quadrupole couplings of various elements lay typically 10% from the measured ones, and within 25% four times in five, though small ones can be far off."}, "notes": ["The gradients are for atoms at rest. Vzz is the tensor's principal value of largest size. A coupling is the size of eQVzz/h, for the isotope's tabulated quadrupole moment Q (Stone, IAEA, INDC(NDS)-0833, 2021). A site's number counts its element's sites in the structure's order.", "The remaining notes are on the crystal's structure and ground state.", "The gap of a halide in r²SCAN+rVV10 is typically 25 to 35% too narrow, by our tests."], "structure": {"cell": {"a": 6.777, "c": 28.083}, "sites": [["Cs", "3a", 0, 0, 0], ["Rb", "3b", 0, 0, 0.5], ["Ga", "6c", 0, 0, 0.2577], ["Cl", "6c", 0, 0, 0.3354], ["Cl", "18f", 0.0002, 0.4085, 0.4356]], "relaxed_in": "r²SCAN+rVV10", "starting_structure": "a calculated one from the Alexandria database"}, "values": {"sites": {"Cs": {"Vzz_1e21_V_per_m2": -5.52, "asymmetry": 0.0, "isotope": "133Cs", "quadrupole_coupling_size_MHz": 0.457, "highest_NQR_line_MHz": 0.098}, "Rb": {"Vzz_1e21_V_per_m2": 0.53, "asymmetry": 0.0, "isotope": "87Rb", "quadrupole_coupling_size_MHz": 1.71, "highest_NQR_line_MHz": 0.856}, "Ga": {"Vzz_1e21_V_per_m2": -0.45, "asymmetry": 0.0, "isotope": "69Ga", "quadrupole_coupling_size_MHz": 1.87, "highest_NQR_line_MHz": 0.936}, "Cl1": {"Vzz_1e21_V_per_m2": 17.2, "asymmetry": 0.0, "Vzz_axis": "along c (towards a neighbouring Ga)", "isotope": "35Cl", "quadrupole_coupling_size_MHz": 33.9, "highest_NQR_line_MHz": 17.0}, "Cl2": {"Vzz_1e21_V_per_m2": 16.5, "asymmetry": 0.09, "Vzz_axis": "towards a neighbouring Ga", "isotope": "35Cl", "quadrupole_coupling_size_MHz": 32.7, "highest_NQR_line_MHz": 16.4}}}, "ground_state": {"method": "r²SCAN+rVV10", "program": "dft", "energy_above_hull_meV_per_atom": 8, "magnetic_order": "none"}, "notes_on_the_results": {"notes": ["By Löwdin's projections, Cl1's p orbital along the axis of Vzz holds 1.62 electrons, and the two across it 1.89 each on average; Cl2's p orbital along the axis of Vzz holds 1.63 electrons, and the two across it 1.90 each on average. These counts move charge from anions to cations, so they compare only between sites with like neighbours, and to about 0.03 electron. In our tests such counts followed large changes of a gradient, but not always those of about 10%."]}, "run_times": {"this_property": ["r²SCAN+rVV10 single point with electric field gradients (12 atoms, 108 k-points): 15 s on 4 vCPUs (AMD EPYC).", "r²SCAN+rVV10 single point (12 atoms, 108 k-points): 18 s on 4 vCPUs (AMD EPYC).", "Together these used 2.2 vCPU-minutes."]}}